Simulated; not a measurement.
{"formula": "Ti8TaNb6", "space_group": "R-3", "property": "magnetic moments under pressure", "method": {"name": "r²SCAN, from cells of slightly less and more volume with the shape and atoms relaxed, at 0 K", "program": "dft", "known_error": "In our tests of r²SCAN on three strongly magnetic metals, the net moment's fall with pressure was within 12% of the measured one in two of them, but three times too small in YFe₂, and in 29 crystals whose d ln m/d ln V was 1 or more, another meta-GGA found no magnetic order in half, and typically differed by a factor of two in the rest."}, "notes": ["The values leave out spin–orbit coupling."], "caution": "The crystal's structure or ground state is in some doubt; see the notes after the results.", "structure": {"cell": {"a": 7.299, "c": 17.386}, "sites": [["Ti", "6c", 0, 0, 0.4196], ["Ti", "18f", 0.0534, 0.2542, 0.1314], ["Ta", "3a", 0, 0, 0], ["Nb", "18f", 0.017, 0.776, 0.7096]], "relaxed_in": "r²SCAN", "starting_structure": "a calculated one from the Alexandria database"}, "values": {"log_moment_slope_with_log_volume": 14.3, "hydrostatic_bulk_modulus_GPa": 127}, "ground_state": {"method": "r²SCAN", "program": "dft", "energy_above_hull_meV_per_atom": 84, "magnetic_order": "antiferromagnetic", "kind_of_order_is_decided_in_this_method": false}, "notes_on_the_results": {"notes": ["With 2% less and more volume (steps of 0.02 in ln V), and the shape and atoms relaxed, in the same magnetic order, the pressure changes by +2.63 and −2.47 GPa, which is a bulk modulus of 127 GPa. Each 1% of volume changes a by 0.26% and c by 0.47%.", "The integral of the spin density's size, which is 0.22 μB per atom, changes by −31.45% when squeezed and by +25.87% when stretched, so d ln m/d ln V is 14.33.", "The remaining notes are on the crystal's structure and ground state.", "The magnetic order is undecided, since the lowest states are too close to rank with confidence. DFT often gives a metal weak moments that the real one lacks, so this one's may not be real."]}, "run_times": {"this_property": ["r²SCAN relaxation in a fixed cell, 9 runs (30 atoms, 196 k-points, spin-polarised): from 2.1 min (2 steps) to 5.3 min (5 steps) on 16 vCPUs (Intel Xeon), summing to 30 min."]}}